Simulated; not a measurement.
{"formula": "Rb2HPO3", "space_group": "Pnma", "property": "band gap", "method": {"name": "HSE06, without phonons or spin–orbit coupling, but for the values that name the coupling", "program": "dft"}, "notes": ["HSE06's band edges were sought on its k-mesh, at points where the ground state's bands lie at or near their edges, and where its own levels pointed to a narrower gap. So a place that symmetry doesn't fix is usually taken from those bands, and is only rough.", "Coordinates of k are in the reciprocal axes of the conventional cell."], "values": {"band_gap_eV": 6.73, "gap_type": "direct", "valence_top_at": "near k = (0.29, 0, 0)", "conduction_bottom_at": "near k = (0.29, 0, 0)", "least_direct_gap_eV": 6.73, "band_gap_with_spin_orbit_eV": 6.73}, "structure": {"cell": {"a": 7.779, "b": 6.161, "c": 10.543}, "sites": [["Rb", "4c", 0.0122, 0.25, 0.2248], ["Rb", "4c", 0.1634, 0.25, 0.5794], ["H", "4c", 0.0437, 0.25, 0.9414], ["P", "4c", 0.2261, 0.25, 0.9187], ["O", "4c", 0.3082, 0.25, 0.05], ["O", "8d", 0.2391, 0.5433, 0.3442]], "relaxed_in": "r²SCAN", "starting_structure": "a guess, made by putting other elements into another crystal's structure, and relaxing or resizing it with learned potentials"}, "ground_state": {"method": "r²SCAN", "program": "dft", "energy_above_hull_meV_per_atom": 0, "band_gap_eV": 5.75, "magnetic_order": "none"}, "notes_on_the_results": {"notes": ["The valence bands are as high at Γ, to within 0.01 eV.", "Spin–orbit coupling doesn't change the gap in r²SCAN on this structure, and so is taken not to change HSE06's."], "on_the_method": {"known_error": "In our tests on 19 crystals other than halides to which it gave over 6 eV, HSE06 missed the measured gap, mostly an edge of absorption, by 0.65 eV on average, and was usually too narrow."}}, "run_times": {"this_property": ["HSE06 single point with band energies (28 atoms, 12 k-points, bands at 8 k-points): 20 s on 16 vCPUs (AMD EPYC).", "r²SCAN+SOC single point with band energies (28 atoms, 24 k-points, with a search for the band edges over many further k-points): 26 s on 16 vCPUs (AMD EPYC).", "Together these used 12 vCPU-minutes.", "Of these, the runs added for a study of the band edges with spin–orbit coupling (methods run: r²SCAN+SOC) used 6.9 vCPU-minutes.", "A calculation may also rest on runs that weren't added for it."]}}